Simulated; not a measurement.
{"formula": "Ca3Te2S", "space_group": "P-3m1", "property": "band gap", "method": {"name": "HSE06, without phonons or spin–orbit coupling, but for the values that name the coupling", "program": "dft", "known_error": "In our tests on 150 semiconductors to which it gave 1 to 4 eV, HSE06 missed the measured gap by 0.3 eV on average, and was up to about 1 eV too narrow in ionic ones."}, "notes": ["The change that spin–orbit coupling makes to the gap is from HSE06 made self-consistent with it.", "In our tests on 16 gaps under 4 eV, HSE06 with the coupling was 0.2 eV narrower than measured on average, and it can be 1 eV narrower in an ionic crystal."], "values": {"band_gap_eV": 2.16, "gap_type": "indirect", "valence_top_at": "Γ", "conduction_bottom_at": "M", "least_direct_gap_eV": 3.23, "least_direct_gap_at": "M", "band_gap_with_spin_orbit_eV": 1.87, "least_direct_gap_with_spin_orbit_eV": 2.97}, "structure": {"cell": {"a": 4.319, "c": 10.655}, "sites": [["Ca", "1a", 0, 0, 0], ["Ca", "2d", "1/3", "2/3", 0.3549], ["Te", "2d", "1/3", "2/3", 0.8229], ["S", "1b", 0, 0, 0.5]], "relaxed_in": "r²SCAN+rVV10", "starting_structure": "a calculated one from the Open Quantum Materials Database"}, "ground_state": {"method": "r²SCAN+rVV10", "program": "dft", "energy_above_hull_meV_per_atom": 46, "band_gap_eV": 1.73, "band_gap_with_spin_orbit_eV": 1.46, "magnetic_order": "none"}, "run_times": {"this_property": ["HSE06 single point with band energies (6 atoms, 81 k-points, bands at 2 k-points): 19 s on 16 vCPUs (AMD EPYC).", "HSE06 single point (6 atoms, 36 k-points): 7 s on 16 vCPUs (AMD EPYC).", "HSE06+SOC single point (6 atoms, 36 k-points): 28 s on 16 vCPUs (AMD EPYC).", "Together these used 14 vCPU-minutes."]}}